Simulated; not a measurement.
{"formula": "Cs2Ba3Cu2Sb2S10", "space_group": "C2/m", "property": "point defect", "of": {"defect": "interstitial H"}, "method": {"name": "HSE06 supercell at one k-point, with the atoms held where r²SCAN+rVV10 left them after a search in PBEsol, and corrected for its size", "program": "VASP 6.6.1, with our DFT code for the band gap and the permittivities, and pydefect 0.10.1 for the correction"}, "notes": ["Charges from +3 to −1 were calculated, in a supercell of 57 atoms whose images lie 9.9 Å apart. There, at one mean-value k-point, away from Γ, VASP relaxed 18 defect structures with PBEsol, and then, with r²SCAN+rVV10, the best at each charge that the defect held. A relaxation stops, often at its first step in the second functional, once it is predicted to gain under 4 meV more in the first or 8 meV in the second, and that gain is counted. One that runs out of steps may have up to 50 meV left. The size correction (after Kumagai and Oba) uses a static permittivity of 10.0 to 14.6 by axis.", "VASP then ran HSE06 on four of the defect's structures and on the perfect cell, with the atoms held. Those are the states that were stable in r²SCAN or might become so, and the hybrid hasn't tested any other charge. The valence-band top is the perfect cell's highest level, moved by r²SCAN's step from its k-point to the true top, and the gap of 2.4 eV is HSE06's by our DFT code. These values leave out spin–orbit coupling, which hardly changes the ground state's gap.", "Only its likeliest places were calculated, so a lower one may have been missed. Only the nearest neighbours are listed, so longer bonds may be left out.", "The remaining notes are on the crystal's structure and ground state.", "r²SCAN+rVV10 puts Cu's and Ag's filled d levels too high, so such a compound's gap is typically 0.6 to 1.1 eV too narrow, and can close."], "caution": "Some of these results are doubtful; see the notes after them.", "structure": {"cell": {"a": 16.109, "b": 7.41, "c": 9.362, "beta": 116.67}, "sites": [["Cs", "4i", 0.2888, 0, 0.0665], ["Ba", "2a", 0, 0, 0], ["Ba", "4i", 0.1655, 0, 0.5117], ["Cu", "4h", 0, 0.2923, 0.5], ["Sb", "4i", 0.4336, 0, 0.7772], ["S", "4i", 0.3844, 0, 0.4906], ["S", "8j", 0.063, 0.1448, 0.7359], ["S", "8j", 0.1677, 0.2554, 0.2267]], "relaxed_in": "r²SCAN+rVV10", "starting_structure": "a calculated one from the Open Quantum Materials Database"}, "values": {"host_band_gap_eV": 2.41, "stable_charges": [1, -1], "transition_levels": [{"charges": "+1/-1", "above_valence_band_eV": 1.01, "below_conduction_band_eV": 1.4}]}, "ground_state": {"method": "r²SCAN+rVV10", "program": "our DFT code", "energy_above_hull_meV_per_atom": 0, "magnetic_order": "none"}, "notes_on_the_results": {"notes": ["As the Fermi level rises through the gap, the defect's charge goes from +1 to −1. (+1/−1) lies 1.01 eV above the valence-band top and 1.40 eV below the conduction-band bottom. It takes more than one electron at once (negative U), and there the charge 0 lies 0.42 eV higher.", "Counting from the valence-band top, the study from r²SCAN+rVV10's energies, in the same gap, has (+1/−1) at 0.95 eV.", "At a charge of +1, it has 1 S at 1.36 Å. At a charge of −1, it has 1 S at 1.36 Å.", "HSE06 often makes so wide a gap too narrow, by a few tenths of an eV or, in the widest, by over 2 eV, so levels may lie further from one edge or both than is given, and one just inside the true gap may be missed."], "on_the_method": {"known_error": "This sort of defect wasn't checked systematically, but donors' levels deeper than 0.1 eV were 0.3 eV from measured ones on average, and anion vacancies' 0.5 eV."}}, "run_times": {"this_property": ["Our DFT code, r²SCAN single point (19 atoms, 3×3×3 k-mesh): 12 s on 4 vCPUs (AMD EPYC).", "Our DFT code, r²SCAN single point (19 atoms, 100 k-points): 11 s on 16 vCPUs (AMD EPYC).", "Our DFT code, r²SCAN single point with band energies, 3 runs (19 atoms, 3×3×3 k-mesh): from 11 s (bands at 17 k-points) to 16 s (bands at 68 k-points) on 16 vCPUs (AMD EPYC), summing to 41 s.", "Our DFT code, HSE06 single point with band energies (19 atoms, 3×3×3 k-mesh, bands at 3 k-points): 3.1 min on 16 vCPUs (AMD EPYC).", "Our DFT code, r²SCAN single point with band energies (19 atoms, 36 k-points, bands at 4 k-points): 32 s on 4 vCPUs (Intel Xeon).", "Our DFT code, r²SCAN DFPT Γ-point phonons, permittivity and Born charges with their ground state (19 atoms, 36 k-points, further k-points of its own for the field's response): 64 s on 16 vCPUs (AMD EPYC).", "pydefect, finite-size charge corrections, 33 runs: 2 to 5 s each on 4 vCPUs (AMD EPYC), summing to 78 s.", "Its runs, timed or not, include those on the perfect crystal, and the semilocal search for the defect's structures."]}}